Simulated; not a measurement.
{"formula": "AgFeGe2O6", "space_group": "C2/c", "property": "magnetic ordering temperature, exchange couplings and magnons", "method": {"name": "r²SCAN linear response, with a classical Monte Carlo", "program": "The DFT code and UppASD 6.0.2"}, "notes": ["The spins are turned slightly, with all the electrons free to relax, and the energy is mapped on E = −Σ J e·e over pairs of unit vectors, so a positive J favours parallel spins.", "The magnons are from linear spin-wave theory without anisotropy.", "The response leaves out the U with which the crystal was relaxed.", "The Curie–Weiss temperature is much rougher than an ordering temperature, and can have the wrong sign where couplings compete.", "A coupling's neighbours are the number of such pairs that an atom of its first site has, on average.", "With the same couplings, quantum spins S would have mean-field and Curie–Weiss temperatures (S + 1)/S times as large as these classical ones.", "An element's sites are numbered as they come in the structure.", "The remaining notes are on the crystal's structure and ground state.", "In our tests on oxides, the gap in r²SCAN with a U missed measured ones by 0.5 eV on average, and was about as often too wide as too narrow.", "r²SCAN+U can choose the wrong magnetic order, or give one to a crystal that really has none."], "values": {"neel_temperature_K": 38, "mean_field_temperature_K": 109, "curie_weiss_temperature_K": -152, "model_keeps_the_order": true, "magnon_bandwidth_meV": 14, "fastest_magnon_speed_km_per_s": 5.6, "slowest_magnon_speed_km_per_s": 1.1, "mean_spins_with_what_they_induce_μB": {"Fe": 4.96}, "chief_couplings": [{"pair": "Fe–Fe", "distance_Å": 3.31, "neighbours": 2, "spins": "opposed", "J_meV": -12.8}, {"pair": "Fe–Fe", "distance_Å": 5.67, "neighbours": 2, "spins": "parallel", "J_meV": -2.8}, {"pair": "Fe–Fe", "distance_Å": 6.77, "neighbours": 4, "spins": "opposed", "J_meV": -1.9}]}, "structure": {"cell": {"a": 10.088, "b": 9.043, "c": 5.552, "beta": 107.34}, "sites": [["Ag", "4e", 0, 0.2027, 0.25], ["Fe", "4e", 0, 0.5998, 0.25], ["Ge", "8f", 0.214, 0.0931, 0.7789], ["O", "8f", 0.1047, 0.426, 0.1277], ["O", "8f", 0.1412, -0.0003, 0.9874], ["O", "8f", 0.1482, 0.2703, 0.7232]], "relaxed_in": "r²SCAN+U (U = 2.5 eV on Fe)", "starting_structure": "a calculated one from the Open Quantum Materials Database"}, "ground_state": {"method": "r²SCAN+U", "program": "dft", "energy_above_hull_meV_per_atom": 28, "magnetic_order": "antiferromagnetic"}, "notes_on_the_results": {"notes": ["In this calculation it is an insulator. The moment on O3 (0.16 μB) counts as induced, and not as a spin. Induced moments are by Hirshfeld's partitioning.", "All of one atom's couplings add up to: Fe +28.2 meV. In such a sum each counts as positive where it favours this order. The model fades them out between 7 and 14 Å, and each sum is of the faded ones, though the chief couplings are given whole. In the model, parallel spins lie 34 meV per spin above this order, with the structure held.", "In the model this order is stable against every small turn, so no spiral, canting or other order lies lower.", "The response is on a k-mesh of 54 points, with a smearing of 0.05 eV.", "For Cr, Mn, Fe and Ni, r²SCAN's couplings are usually too strong (judging by Alaei et al., arXiv:2504.15764). Classical spins order too low, which partly hides that in the temperature."]}, "run_times": {"this_property": ["r²SCAN single point (40 atoms, 45 k-points, spin-polarised, light settings): 14 s on 16 vCPUs (AMD EPYC).", "r²SCAN single point with exchange couplings (40 atoms, 54 k-points, spin-polarised): 2.5 min on 16 vCPUs (Intel Xeon).", "UppASD, classical Heisenberg Monte Carlo temperature scan with the model's ground state and spin waves (4 spins and 180 couplings per cell, supercells of some thousands of spins): 77 s on 2 vCPUs (AMD EPYC).", "Together these used 46 vCPU-minutes."]}}